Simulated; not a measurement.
{"formula": "NaI2", "space_group": "C2/c", "property": "electric field gradients and quadrupole couplings", "method": {"name": "r²SCAN+rVV10", "program": "dft", "known_error": "In our tests on 74 crystals, 83 quadrupole couplings of various elements lay typically 10% from the measured ones, and within 25% four times in five, though small ones can be far off."}, "notes": ["The gradients are for atoms at rest. Vzz is the tensor's principal value of largest size. A coupling is the size of eQVzz/h, for the isotope's tabulated quadrupole moment Q (Stone, IAEA, INDC(NDS)-0833, 2021).", "Spin–orbit coupling is left out, which can move the gradients at and beside I. In our tests it moved some heavy elements' by next to nothing, and Bi's in Bi₂Se₃ by over half."], "caution": "Some of these results are doubtful; see the notes after them.", "values": {"sites": {"Na": {"Vzz_1e21_V_per_m2": 0.51, "asymmetry": 0.03, "isotope": "23Na", "quadrupole_coupling_size_MHz": 1.29, "highest_NQR_line_MHz": 0.647}, "I": {"Vzz_1e21_V_per_m2": 65.8, "asymmetry": 0.05, "Vzz_axis": "towards a neighbouring I", "isotope": "127I", "quadrupole_coupling_size_MHz": 1095, "highest_NQR_line_MHz": 328}}}, "structure": {"cell": {"a": 12.149, "b": 4.506, "c": 8.641, "beta": 111.35}, "sites": [["Na", "4e", 0, 0.1141, 0.25], ["I", "8f", 0.1294, 0.3759, 0.0101]], "relaxed_in": "r²SCAN+rVV10", "starting_structure": "a calculated one from the Alexandria database"}, "ground_state": {"method": "r²SCAN+rVV10", "program": "dft", "energy_above_hull_meV_per_atom": 78, "magnetic_order": "none"}, "notes_on_the_results": {"notes": ["Among the atoms of I, Vzz lies along 2 different directions.", "By Löwdin's projections, I's p orbital along the axis of Vzz holds 1.48 electrons, and the two across it 1.93 each on average. These counts move charge from anions to cations, so they compare only between sites with like neighbours, and to about 0.03 electron. In our tests such counts followed large changes of a gradient, but not always those of about 10%.", "At Na, a coarser mesh of k-points may change the gradient by up to a quarter, or by 0.04 × 10²¹ V/m² where it is small.", "The remaining notes are on the crystal's structure and ground state.", "In our runs, under 1% of the halogen-rich crystals that began from a measured structure were metals without moments. So the real crystal may distort, split its valences or take moments, and have a gap, though HSE06 seldom opened one in such a metal's own structure."]}, "run_times": {"this_property": ["r²SCAN+rVV10 single point with electric field gradients, 2 runs (6 atoms): 19 s (972 k-points) and 30 s (1,728 k-points) on 16 vCPUs (Intel Xeon).", "r²SCAN+rVV10 single point (6 atoms, 450 k-points): 19 s on 16 vCPUs (Intel Xeon).", "Together these used 18 vCPU-minutes."]}}